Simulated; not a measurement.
{"formula": "CaSe", "space_group": "Fm-3m", "property": "Seebeck coefficient against doping and temperature", "of": {"carriers": "electrons"}, "method": {"name": "Boltzmann equation at a constant relaxation time, on r²SCAN's bands with spin–orbit coupling and without rVV10", "program": "The DFT code and BoltzTraP2 26.3.1"}, "notes": ["BoltzTraP2 interpolated the bands from 108 k-points that symmetry leaves distinct, and misses further points near the edges by about 1 meV.", "Each mass is that of one parabolic band with as many electrons and the same conductivity or Seebeck coefficient.", "While one sign of carrier conducts, the coefficient depends on how the relaxation time changes with energy, and not on its length. The second set of values has scattering in proportion to the density of states, which in doped crystals missed measurements by more, nearly always falling short, and sometimes had the wrong sign.", "The highest power factor is sought among the dopings of 10¹⁷ to 10²¹ per cm³ that give the coefficient the carriers' own sign, and leave the Fermi level within 0.5 eV of the gap.", "Doping only moves the Fermi level in the static crystal's bands, which is crude at 10²¹ per cm³. Phonon drag and polarons are left out, and whether the crystal can be so doped or so heated isn't calculated.", "The remaining notes are on the crystal's structure and ground state.", "The gap in r²SCAN+rVV10 is typically 20 to 30% too narrow, by our tests."], "caution": "Some of these results are doubtful; see the notes after them.", "structure": {"cell": {"a": 5.908}, "sites": [["Ca", "4a", 0, 0, 0], ["Se", "4b", 0.5, 0.5, 0.5]], "relaxed_in": "r²SCAN+rVV10", "starting_structure": "a measured one from the Crystallography Open Database"}, "values": {"net_doping_per_cm3": [1e+18, 1e+19, 1e+20, 1e+21], "seebeck_coefficient_microvolt_per_K": {"300 K": [-495, -300, -124, -32], "600 K": [-586, -388, -199, -62], "900 K": [-639, -441, -248, -90]}, "seebeck_coefficient_with_scattering_by_density_of_states_microvolt_per_K": {"300 K": [-446, -252, -91, -18], "600 K": [-537, -340, -156, -37], "900 K": [-590, -392, -202, -56]}, "conductivity_over_relaxation_time_1e18_per_ohm_m_s": {"300 K": [0.07, 0.7, 6.9, 62], "600 K": [0.068, 0.68, 6.7, 62], "900 K": [0.066, 0.66, 6.6, 61]}, "fermi_level_above_the_conduction_band_bottom_eV": {"300 K": [-0.08, -0.02, 0.07, 0.34], "600 K": [-0.22, -0.1, 0.04, 0.33], "900 K": [-0.38, -0.2, -0.01, 0.32]}, "conductivity_mass_in_electron_masses": {"300 K": [0.4, 0.4, 0.41, 0.45], "600 K": [0.41, 0.41, 0.42, 0.46], "900 K": [0.42, 0.43, 0.43, 0.46]}, "seebeck_mass_in_electron_masses": {"300 K": [1.0, 1.0, 1.0, 1.1], "600 K": [1.0, 1.0, 1.0, 1.1], "900 K": [1.0, 1.0, 1.0, 1.1]}, "highest_power_factor_over_relaxation_time_1e10_W_per_m_K2_s": {"300 K": 11, "600 K": 30, "900 K": 53}, "doping_at_that_power_factor_per_cm3": {"300 K": 9e+19, "600 K": 3e+20, "900 K": 5e+20}, "seebeck_coefficient_at_that_power_factor_microvolt_per_K": {"300 K": -132, "600 K": -133, "900 K": -134}, "gap_of_these_bands_eV": 2.35}, "ground_state": {"method": "r²SCAN+rVV10", "program": "dft", "energy_above_hull_meV_per_atom": 0, "magnetic_order": "none"}, "notes_on_the_results": {"notes": ["The bands have a gap of 2.35 eV, against a gap of 2.48 eV without spin–orbit coupling.", "Within 0.3 eV of their bottom, the conduction bands have minima at X (3 valleys). Valleys with a barrier of under 15 meV between them count as one."], "on_the_method": {"known_error": "In our only tests with gaps over 1 eV in r²SCAN, on three oxides and TiCoSb, whose gaps reach 2.2 eV, it fell short of all 14 measured coefficients, typically by a third."}}, "run_times": {"this_property": ["r²SCAN single point, 2 runs (2 atoms): 4 s (6×6×6 k-mesh) and 4 s (9×9×9 k-mesh) on 4 vCPUs (AMD EPYC).", "r²SCAN single point with band energies, 2 runs (2 atoms, 6×6×6 k-mesh): 4 s (bands at 46 k-points) and 4 s (bands at 6 k-points) on 4 vCPUs (AMD EPYC).", "r²SCAN+SOC single point with band energies, 3 runs (2 atoms, 6×6×6 k-mesh): from 7 s (bands at 42 k-points) to 8 s (bands at 71 k-points) on 4 vCPUs (AMD EPYC), summing to 23 s.", "BoltzTraP2, band interpolation and Boltzmann transport (2 atoms, 4 bands, 108 irreducible k-points): 6 s on 4 vCPUs (AMD EPYC).", "BoltzTraP2, band interpolation and search for valleys (2 atoms, 4 bands, 108 irreducible k-points): 4 s on 4 vCPUs (AMD EPYC).", "Together these used 3.3 vCPU-minutes."]}}